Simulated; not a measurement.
{"material": "Fe₃Ga₄", "family": "compounds of solder joints and wire bonds", "design": {"compound": "Fe3Ga4", "pad": "Fe", "solder": "Ga"}, "formula": "Fe3Ga4", "started_from": "a measured structure of the plain compound (Philippe et al., Acta Crystallographica B 31, 477, 1975; Crystallography Open Database 2106579)", "space_group_of_that_start": "C2/m", "method": "r²SCAN, at 0 K, with the cell and atoms relaxed and without spin–orbit coupling", "check_against_measurements": {"summary": "For plain compounds the change of volume passed its check against diffraction, where differences between two missed by 1.6 percentage points (root mean square, 106 crystals), or 2.1 for those of Fe and Co (19). Differences in the heat missed calorimetry's by 11 kJ for each mole of atoms on 44 crystals, and by 9 on 8 of Fe and Co. Young's modulus was compared with measurements on 15, one of them calculated in another structure, while Fe₃Al, tried later, gave no value. The energy above rivals is unchecked.", "properties": {"change of volume": {"bar": "met", "least_change_taken_as_resolved": "2.2 percentage points"}, "heat of reaction": {"bar": "missed, with an error in a change of 11 kJ for each mole of atoms, against a bar of 8 and 27 for predicting no change", "least_change_taken_as_resolved": "11.1 kJ/mol of atoms"}, "Young's modulus": {"bar": "missed, with an error in a ratio of a factor of 1.33, against a bar of 1.22 and 1.58 for predicting no change", "least_change_taken_as_resolved": "34%"}}}, "warnings": "The compound is in the lowest of the ordered structures that were tried, which isn't always the one that is known, and it may form only when hot or under pressure. Most measured compounds of Cu, Ni, Fe and Co give out more heat than is calculated, so a positive heat needn't mean that one doesn't form. The rivals are the elements and a list of binary compounds, calculated in the same way, with no solid solutions or ternary compounds. Phonons aren't tested.", "volume_change_on_forming_from_the_solid_elements_percent": -14.24, "heat_of_formation_kJ_per_mole_of_atoms": -10.53, "energy_above_its_rivals_kJ_per_mole_of_atoms": 0.22, "rivals_lowest_mixture_by_shares_of_the_atoms": {"Fe3Ga": 0.357, "FeGa3": 0.643}, "largest_move_of_an_atom_on_relaxing_angstrom": 0.1, "largest_strain_of_the_cells_shape_percent": 1.2, "passes_the_test_of_stability": true, "test_of_stability": "On relaxing, no atom moves by over 0.6 Å and the cell's shape strains by at most 12%. The crystal also lies at most 5 kJ for each mole of atoms above its rivals, or, if the compound without additives already lies above its own rivals, at most 5 kJ more than that.", "volume_cubic_angstrom_per_atom": 13.729, "density_g_per_cm3": 7.714, "structure_before_relaxing": {"cell_angstrom": [[5.0455, -3.833, 0.0], [5.0455, 3.833, 0.0], [-2.2551, 0.0, 7.5358]], "symbols": ["Fe", "Fe", "Fe", "Fe", "Fe", "Fe", "Fe", "Fe", "Fe", "Ga", "Ga", "Ga", "Ga", "Ga", "Ga", "Ga", "Ga", "Ga", "Ga", "Ga", "Ga"], "fractional_positions": [[0.0, 0.0, 0.0], [0.2237, 0.2237, 0.6374], [0.7763, 0.7763, 0.3626], [0.4954, 0.4954, 0.3106], [0.5046, 0.5046, 0.6894], [0.9342, 0.3374, 0.8479], [0.0658, 0.6626, 0.1521], [0.6626, 0.0658, 0.1521], [0.3374, 0.9342, 0.8479], [0.0419, 0.0419, 0.3482], [0.9581, 0.9581, 0.6518], [0.2689, 0.2689, 0.0844], [0.7311, 0.7311, 0.9156], [0.8116, 0.4048, 0.1509], [0.1884, 0.5952, 0.8491], [0.5952, 0.1884, 0.8491], [0.4048, 0.8116, 0.1509], [0.8337, 0.4623, 0.5499], [0.1663, 0.5377, 0.4501], [0.5377, 0.1663, 0.4501], [0.4623, 0.8337, 0.5499]]}, "structure_after_relaxing": {"cell_angstrom": [[4.9867, -3.8661, 0.0221], [4.9867, 3.8661, 0.0221], [-2.1959, 0.0, 7.4673]], "symbols": ["Fe", "Fe", "Fe", "Fe", "Fe", "Fe", "Fe", "Fe", "Fe", "Ga", "Ga", "Ga", "Ga", "Ga", "Ga", "Ga", "Ga", "Ga", "Ga", "Ga", "Ga"], "fractional_positions": [[0.0, 0.0, 0.0], [0.23013, 0.23013, 0.64464], [0.76987, 0.76987, 0.35536], [0.50041, 0.50041, 0.32422], [0.49959, 0.49959, 0.67578], [0.94117, 0.33833, 0.85202], [0.05883, 0.66167, 0.14798], [0.66167, 0.05883, 0.14798], [0.33833, 0.94117, 0.85202], [0.04056, 0.04056, 0.34633], [0.95944, 0.95944, 0.65367], [0.27578, 0.27578, 0.08387], [0.72422, 0.72422, 0.91613], [0.81336, 0.3969, 0.15416], [0.18664, 0.6031, 0.84584], [0.6031, 0.18664, 0.84584], [0.3969, 0.81336, 0.15416], [0.84273, 0.45617, 0.55394], [0.15727, 0.54383, 0.44606], [0.54383, 0.15727, 0.44606], [0.45617, 0.84273, 0.55394]]}, "hill_moduli_GPa": {"young": 157.5, "bulk": 117.8, "shear": 61.6}, "elastic_constants_in_the_relaxed_structures_axes_GPa": [[212.9, 86.8, 92.3, 0.0, -0.5, 0.0], [86.8, 157.8, 76.7, 0.0, -18.2, 0.0], [92.3, 76.7, 193.9, -0.0, 5.3, 0.0], [0.0, 0.0, -0.0, 72.7, -0.0, -4.8], [-0.5, -18.2, 5.3, -0.0, 76.2, 0.0], [0.0, 0.0, 0.0, -4.8, 0.0, 65.5]], "elasticity": "Voigt order xx, yy, zz, yz, xz, xy, with engineering shears, from stresses under strains of about 1% with the atoms relaxed. The moduli are Hill's means for random grains.", "moments_from_a_parallel_start_bohr_magnetons": [2.59, 2.49, 2.49, 2.38, 2.38, 2.44, 2.44, 2.44, 2.44, -0.07, -0.07, -0.09, -0.09, -0.07, -0.07, -0.07, -0.07, -0.06, -0.06, -0.06, -0.06], "run_times": ["r²SCAN relaxation of the cell, 4 runs (21 atoms): 403 to 725 s each on 16 vCPUs (AMD EPYC).", "r²SCAN relaxation in a strained cell, 8 runs (21 atoms): 811 to 4,668 s each on 16 vCPUs (AMD EPYC, Intel Xeon).", "r²SCAN relaxation in a strained cell, 2 runs (21 atoms): 763 to 1,484 s each on 60 vCPUs (AMD EPYC)."]}